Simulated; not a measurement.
{"series": "CH3N(CH2)CH3* + O* → CH3N(CH)CH3* + OH*, on the clean faces of conductors", "what_changes": "the face", "about": "These values are gathered from the members' own records, and the series may have further members that aren't given here. A pair of members is compared in the methods that have both. The methods disagree on it if two put it in opposite orders, each by more than any stated margin, and it's otherwise too close to tell if one is within that margin. Signs are counted likewise. A percentage is null where the mean size is within the margin. Agreement between methods doesn't show that they're right.", "quantities": [{"quantity": "the reaction's energy, in eV", "methods_and_checks": ["Plane-wave PAW DFT. rev-vdW-DF2 made the structures and vibrations, from starts that learned potentials proposed, and r²SCAN+rVV10, optB88-vdW and RPBE are single points on those structures. optB88-vdW is close kin to rev-vdW-DF2, so their agreement shows little, and RPBE has no dispersion, so it binds large fragments too weakly. A star marks what is adsorbed. Each fragment is alone in its cell on a clean face, where a film that grows is crowded and rough. Energies are electronic, with no zero-point energy unless they say so. Against 9 binding energies of H, O and small molecules on Ru, Rh and Ir, derived from measurements, the mean absolute error was 0.33 eV (29% of the mean size) in rev-vdW-DF2, 0.49 (43%) in r²SCAN+rVV10, 0.33 (29%) in optB88-vdW and 0.29 (25%) in RPBE. In rev-vdW-DF2, all of them were too strong. RPBE's error is mostly that of NH₃ and two alkanes, which it binds too weakly or not at all. In rev-vdW-DF2, 7 differences between them of over 0.2 eV (0.61 on average) were 25% off, and 100% had the right sign. So rev-vdW-DF2 missed our pass mark (0.2 eV and 25%, with differences under 50% off and 85% right in sign). Trends between faces are barely tested. No measured case had a halogen, a precursor or a large ligand, or was on Mo or a compound."], "members": [{"member": "Ru(0001)", "rev-vdW-DF2": 0.48, "r²SCAN+rVV10": 0.55, "optB88-vdW": 0.49, "RPBE": 0.44}, {"member": "W(110)", "rev-vdW-DF2": 0.79, "r²SCAN+rVV10": 0.81, "optB88-vdW": 0.84, "RPBE": 0.82}], "agreement": {"margin": 0.05, "all methods but RPBE": {"on_each_member's_sign": {"agree": 2, "disagree": 0}, "on_each_pair's_order": {"agree": 1, "disagree": 0}}, "all methods": {"on_each_member's_sign": {"agree": 2, "disagree": 0}, "on_each_pair's_order": {"agree": 1, "disagree": 0}}, "r²SCAN+rVV10 against rev-vdW-DF2": {"on_each_member's_sign": {"agree": 2, "disagree": 0}, "on_each_pair's_order": {"agree": 1, "disagree": 0}, "mean_difference": 0.045, "mean_absolute_difference_as_percent_of_the_mean_size": 7.1, "mean_absolute_difference_in_changes_between_members_as_percent_of_their_mean_size": 16.1}, "optB88-vdW against rev-vdW-DF2": {"on_each_member's_sign": {"agree": 2, "disagree": 0}, "on_each_pair's_order": {"agree": 1, "disagree": 0}, "mean_difference": 0.03, "mean_absolute_difference_as_percent_of_the_mean_size": 4.7, "mean_absolute_difference_in_changes_between_members_as_percent_of_their_mean_size": 12.9}, "RPBE against rev-vdW-DF2": {"on_each_member's_sign": {"agree": 2, "disagree": 0}, "on_each_pair's_order": {"agree": 1, "disagree": 0}, "mean_difference": -0.005, "mean_absolute_difference_as_percent_of_the_mean_size": 5.5, "mean_absolute_difference_in_changes_between_members_as_percent_of_their_mean_size": 22.6}}}, {"quantity": "the barrier, as the rise from the reactants to the highest of them, the top and the products, in eV", "methods_and_checks": ["Plane-wave PAW DFT. rev-vdW-DF2 made the structures and vibrations, from starts that learned potentials proposed, and r²SCAN+rVV10, optB88-vdW and RPBE are single points on those structures. optB88-vdW is close kin to rev-vdW-DF2, so their agreement shows little, and RPBE has no dispersion, so it binds large fragments too weakly. A star marks what is adsorbed. Each fragment is alone in its cell on a clean face, where a film that grows is crowded and rough. Energies are electronic, with no zero-point energy unless they say so. Against 15 barriers of small molecules on Ru, Rh, Ir and NiAl, derived from measurements (three are those of functionals that match molecular beams, one of them RPBE), the mean absolute error was 0.41 eV (46% of the mean size) in rev-vdW-DF2, 0.50 (55%) in r²SCAN+rVV10, 0.35 (39%) in optB88-vdW and 0.16 (18%) in RPBE. On average rev-vdW-DF2 put the 7 from the gas 0.56 eV (77%) too low, the 5 splittings on the surface 0.29 eV (31%) too low and the 3 recombinations 0.28 eV (22%) too high. In rev-vdW-DF2, 29 differences between them of over 0.2 eV (0.87 on average) were 58% off, and 86% had the right sign. So rev-vdW-DF2 missed our pass mark (0.2 eV and 25%, with differences under 50% off and 85% right in sign). RPBE met it. Trends between faces are barely tested. No measured case had a halogen, a precursor or a large ligand, or was on Mo or a silicide."], "members": [{"member": "Ru(0001)", "rev-vdW-DF2": 1.46, "r²SCAN+rVV10": 1.57, "optB88-vdW": 1.52, "RPBE": 1.47}, {"member": "W(110)", "rev-vdW-DF2": 1.35, "r²SCAN+rVV10": 1.42, "optB88-vdW": 1.44, "RPBE": 1.41}], "agreement": {"margin": 0.05, "all methods but RPBE": {"on_each_member's_sign": {"agree": 2, "disagree": 0}, "on_each_pair's_order": {"agree": 1, "disagree": 0}}, "all methods": {"on_each_member's_sign": {"agree": 2, "disagree": 0}, "on_each_pair's_order": {"agree": 1, "disagree": 0}}, "r²SCAN+rVV10 against rev-vdW-DF2": {"on_each_member's_sign": {"agree": 2, "disagree": 0}, "on_each_pair's_order": {"agree": 1, "disagree": 0}, "mean_difference": 0.09, "mean_absolute_difference_as_percent_of_the_mean_size": 6.4, "mean_absolute_difference_in_changes_between_members_as_percent_of_their_mean_size": 36.4}, "optB88-vdW against rev-vdW-DF2": {"on_each_member's_sign": {"agree": 2, "disagree": 0}, "on_each_pair's_order": {"agree": 1, "disagree": 0}, "mean_difference": 0.075, "mean_absolute_difference_as_percent_of_the_mean_size": 5.3, "mean_absolute_difference_in_changes_between_members_as_percent_of_their_mean_size": 27.3}, "RPBE against rev-vdW-DF2": {"on_each_member's_sign": {"agree": 2, "disagree": 0}, "on_each_pair's_order": {"agree": 1, "disagree": 0}, "mean_difference": 0.035, "mean_absolute_difference_as_percent_of_the_mean_size": 2.5, "mean_absolute_difference_in_changes_between_members_as_percent_of_their_mean_size": 45.5}}}]}